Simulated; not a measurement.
{"formula": "MgFe2O4", "space_group": "Imma", "property": "the optical frequencies, with the atoms that move in each", "method": {"name": "lattice dynamics at Γ, starting from the crystal as relaxed in BEEF-vdW", "program": "VASP 6.6.1", "run_in": "BEEF-vdW", "as_run": ["VASP calculated the vibrations at Γ from displacements in BEEF-vdW, for the relaxed crystal, in its magnetic order."], "in_general": "The harmonic frequencies at the zone centre of the primitive cell are calculated in the ground state's own method and magnetic order, for a metal or an insulator. They leave out the longitudinal shift, anharmonicity and the rest of the zone, so they can't show that a crystal is stable. Against 15 or more crystals' measurements, r²SCAN's and HSE06's highest frequency was typically 2 or 3% off, more if soft. Our DFT code gives the force constants, or VASP the forces on displaced atoms, from which our own scripts take them. The scripts impose the crystal's symmetry and the acoustic sum rule, and find the modes.", "caveats": ["The ground state's runs didn't search the filling of the open d or f shell, so a state of lower energy, perhaps with a gap, may have been missed.", "The real crystal is a cubic spinel that is mostly inverse, with Mg and Fe mixed on the octahedral sites. This is an ordered model of the wholly inverse one, in Imma, whose a and b axes lie at 45° to the cube's."]}, "notes": ["VASP calculated the vibrations at Γ from displacements in BEEF-vdW, for the relaxed crystal, in its magnetic order."], "structure": {"cell": {"a": 5.964, "b": 6.019, "c": 8.414}, "sites": [["Mg", "4a", 0, 0, 0], ["Fe", "4c", 0.25, 0.25, 0.25], ["Fe", "4e", 0, 0.25, 0.6205], ["O", "8h", 0, 0.0112, 0.2503], ["O", "8i", 0.2417, 0.25, 0.0135]], "relaxed_in": "BEEF-vdW", "starting_structure": "a guess, made by putting its elements into the structure of NiFe2O4 from the Materials Project"}, "values": {"lowest_optical_vibration_at_Γ_in_cm⁻¹": 89, "highest_vibration_at_Γ_without_the_longitudinal_shift_in_cm⁻¹": 606}, "notes_on_the_results": {"notes": ["Optical vibrations at Γ in cm⁻¹, each with the element that has the largest share of its kinetic energy: 89 (94% Fe), 98 (78% Fe), 165 (87% Fe), 171 (54% Mg), 196 (77% Fe), 200 (78% Fe), 201 (78% Fe), 210 (72% Fe), 226 (46% Fe), 246 (54% Mg), 249 (65% Fe), 252 (73% O), 260 (100% O), 284 (100% O), 295 (100% O), 312 (100% O), 321 (100% O), 337 (54% O), 339 (52% O), 357 (64% O), 368 (74% O), 375 (59% Mg), 381 (47% O), 393 (48% Fe), 408 (54% Mg), 423 (84% O), 432 (82% O), 433 (82% O), 452 (56% Mg), 458 (95% O), 466 (68% O), 476 (84% O), 480 (85% O), 492 (87% O), 508 (96% O), 515 (95% O), 534 (94% O), 604 (99% O), 606 (100% O).", "Each element's frequency in cm⁻¹, if one of its atoms moved in every primitive cell, all in step, with the other atoms held, as a root mean square over sites and directions: Mg 337, Fe 251 and O 408. The root mean square of all the frequencies at Γ, with the three acoustic ones as zero, is 360 cm⁻¹."]}, "run_times": {"this_calculation": ["VASP, BEEF-vdW forces in one displaced cell for Γ phonons, 20 runs (14 atoms, 576 k-points, spin-polarised): 12 to 80 min each on 16 vCPUs, summing to 11 h."]}}